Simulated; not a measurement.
{"formula": "Ba4ZrRu3O12", "space_group": "R-3m", "property": "band gap", "method": {"name": "HSE06, without phonons or spin–orbit coupling", "program": "dft", "known_error": "In our one test on a magnet of a 4d or 5d metal HSE06's gap was about 2 eV wider than the measured one, and in 44 magnetic insulators of 3d metals it missed by 0.7 eV on average."}, "notes": ["Whether the gap is direct is judged in the zone of the magnetic cell, which is twice as large as the crystal's primitive cell and folds its bands.", "The remaining notes are on the crystal's structure and ground state.", "r²SCAN can choose the wrong magnetic order, or give one to a crystal that really has none."], "caution": "Some of these results are doubtful; see the notes after them.", "values": {"band_gap_eV": 1.33, "gap_type": "indirect", "least_direct_gap_eV": 1.37}, "structure": {"cell": {"a": 5.809, "c": 28.89}, "sites": [["Ba", "6c", 0, 0, 0.129], ["Ba", "6c", 0, 0, 0.2865], ["Zr", "3a", 0, 0, 0], ["Ru", "3b", 0, 0, 0.5], ["Ru", "6c", 0, 0, 0.4127], ["O", "18h", 0.1553, 0.8447, 0.4556], ["O", "18h", 0.1633, 0.8367, 0.6256]], "relaxed_in": "r²SCAN", "starting_structure": "a calculated one from the Materials Project"}, "ground_state": {"method": "r²SCAN", "program": "dft", "energy_above_hull_meV_per_atom": 0, "band_gap_eV": 0.33, "magnetic_order": "antiferromagnetic", "kind_of_order_is_decided_in_this_method": false}, "notes_on_the_results": {"notes": ["HSE06 can hold up moments and open a false gap in a compound of a 4d or 5d metal that is really a metal, as many ruthenates and molybdates are.", "The remaining notes are on the crystal's structure and ground state.", "The magnetic order is undecided, since the states that were compared may fill their orbitals differently.", "The ground state leaves out spin–orbit coupling, which is strong on Ru, and can change or remove the moments, and with them the order and any gap."]}, "run_times": {"this_property": ["HSE06 single point with band energies (40 atoms, 12 k-points, bands at 6 k-points, spin-polarised): 9.3 min on 32 vCPUs (Intel Xeon)."]}}